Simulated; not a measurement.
{"formula": "CaSc2Co9", "space_group": "R-3m", "property": "relaxed structure and formation energy", "method": {"name": "r²SCAN", "program": "dft", "known_error": "On magnetic metals in our tests, it missed measured formation enthalpies by 0.08 eV per atom and volumes by 2% on average. Its competing phases and elements may have used any of our builds. Put on one zero, their energies agreed within 0.13 meV per atom in nine of ten, but about one magnetic run in fifty ended in another state."}, "notes": ["A learned potential took the relaxation's first steps, and DFT finished it. No distortion of lower symmetry was looked for, except any that an order of spins or orbitals brings, so the crystal may be unstable against one.", "The hull is built from a list of measured and predicted phases of these elements, in the same method. Most of those were relaxed by a learned potential and then loosely by DFT, which in a few left the potential's cell as it was.", "In our tests the cohesive energies of 22 transition metals missed by 0.4 eV per atom on average, and a compound carries its elements' errors in proportion.", "The states at the Fermi level are averaged over about 0.1 eV.", "A label such as Co1 counts that element's sites, in the structure's order.", "Our list of phases has no other structure of this formula, so none was compared.", "r²SCAN puts the magnetic metals Cr, Fe and Co too low in energy beside many of their compounds, so one that has been made can seem unstable, most of all where that element is among its competing phases. In our tests, the formation energies of CoSb, Co₂P, Zr₂Co, HfCo₂, FeGe, FeSi and Cr₃Si lay about 0.1 to 0.2 eV per atom above measured ones, but those of Pt's alloys with Cr or Fe (CrPt₃, FePt, FePt₃ and Fe₃Pt) lay about as far below.", "r²SCAN can give a metal moments that are too large, or that the real one lacks, and can choose the wrong order."], "structure": {"cell": {"a": 4.956, "c": 23.255}, "sites": [["Ca", "3a", 0, 0, 0], ["Sc", "6c", 0, 0, 0.1425], ["Co", "3b", 0, 0, 0.5], ["Co", "6c", 0, 0, 0.3334], ["Co", "18h", 0.1655, 0.8345, 0.2491]], "relaxed_in": "r²SCAN", "before_relaxation": {"source": "a calculated one from the Alexandria database", "space_group": "R-3m", "cell": {"a": 4.92, "c": 23.625}, "sites": [["Ca", "3a", 0, 0, 0], ["Sc", "6c", 0, 0, 0.1407], ["Co", "3b", 0, 0, 0.5], ["Co", "6c", 0, 0, 0.3356], ["Co", "18h", 0.1632, 0.8368, 0.2488]]}}, "values": {"formation_energy_eV_per_atom": -0.103, "energy_above_hull_meV_per_atom": 34, "cohesive_energy_eV_per_atom": 4.49, "band_gap_eV": 0.0, "states_at_fermi_level_per_eV_per_atom": 0.84, "unenhanced_sommerfeld_coefficient_mJ_per_K2_per_mol_of_atoms": 1.97, "density_g_per_cm3": 6.65, "volume_Å3_per_atom": 13.74, "magnetic_order": "ferromagnetic", "kind_of_order_is_decided_in_this_method": true, "net_moment_μB_per_formula_unit": 13.13, "dimensions_of_bonding": 3, "is_polar": false, "nearest_neighbours_Å": {"Co–Co": 2.4, "Sc–Co": 2.82, "Ca–Co": 2.86}, "neighbours": {"Ca": "18 Co (6 at 2.86 and 12 at 3.16 Å) and 2 Sc at 3.31 Å", "Sc": "12 Co (6 at 2.82, 3 at 2.86 and 3 at 2.92 Å), 3 Sc at 3.07 Å and 1 Ca at 3.31 Å", "Co1": "6 Co at 2.40 Å and 6 Sc at 2.92 Å [icosahedron]", "Co2": "9 Co (3 at 2.42, 3 at 2.43 and 3 at 2.86 Å) and 3 Ca at 2.86 Å", "Co3": "7 Co at 2.40 to 2.50 Å, 3 Sc (2 at 2.82 and 1 at 2.86 Å) and 2 Ca at 3.16 Å [icosahedron]"}, "lowest_mixture_of_other_formulas": [{"formula": "ScCo2", "space_group": "Fd-3m", "share_of_atoms": 0.5, "formation_energy_eV_per_atom": -0.275, "structure_is_from": "the Materials Project"}, {"formula": "Co", "share_of_atoms": 0.417}, {"formula": "Ca", "share_of_atoms": 0.083}], "energy_above_that_mixture_meV_per_atom": 34}, "notes_on_the_results": {"notes": ["The formation energy is relative to fcc Ca, hcp Sc (ferromagnetic in r²SCAN, unlike the real metal; the moments lower that metal by about 40 meV per Sc atom) and ferromagnetic fcc Co (lower in r²SCAN than its usual form)."]}, "run_times": {"relaxation_and_ground_state": ["The learned potential PET-OMat, first guess at the structure, which DFT may not use (12 atoms): 8 s on 4 vCPUs (AMD EPYC).", "r²SCAN single point, 3 runs (12 atoms, spin-polarised): from 26 s (64 k-points) to 1.8 min (196 k-points, light settings) on 4 vCPUs (AMD EPYC), summing to 2.8 min.", "r²SCAN relaxation, 3 runs (spin-polarised): from 18 s (12 atoms, 256 k-points, 6 steps) to 59 s (12 atoms, 256 k-points, 11 steps) on 16 vCPUs (AMD EPYC), summing to 1.9 min.", "r²SCAN single point, 7 runs (12 atoms, light settings): from 11 s (196 k-points) to 34 s (196 k-points, spin-polarised) on 4 vCPUs (AMD EPYC), summing to 2.8 min.", "r²SCAN single point, 7 runs (spin-polarised): from 11 s (24 atoms, 98 k-points, light settings) to 44 s (24 atoms, 338 k-points) on 16 vCPUs (AMD EPYC), summing to 2.5 min.", "r²SCAN single point with band energies (12 atoms, 500 k-points, bands at 150 k-points, spin-polarised): 28 s on 16 vCPUs (AMD EPYC).", "Together these used 1.7 vCPU-hours."]}}